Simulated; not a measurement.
{"material": "amorphous Hf₈₀Y₁₂Sr₈ oxynitride with 6% N", "nominal_atomic_percent": {"Hf": 28.51, "N": 3.86, "O": 60.5, "Sr": 2.85, "Y": 4.28}, "how_its_cells_were_made": "The learned potential PET-MAD-S 1.6 cooled 6 melts of about 100 atoms (starting temperature 4400 to 4500 K) at 97 to 99 K/ps, with its pressure corrected to DFT's, to 45% of their starting temperature, and then to 300 K in a few ps. VASP, in r²SCAN+rVV10 without spin, then relaxed each glass's atoms and volume at 0 K. Springs kept the hot anions from pairing. So fast a quench leaves more disorder than a real glass has, and the composition may really crystallise or unmix.", "cell": "Number 3 of 6. One cell's values scatter about the glass's.", "atoms_in_the_cell": {"Hf": 29, "N": 4, "O": 61, "Sr": 3, "Y": 4}, "structure": {"method": "A learned potential's quench, last relaxed in r²SCAN+rVV10 by our DFT code.", "cubic_cell_side_angstrom": 10.939, "positions_angstrom": {"Hf": [[3.37, 0.12, 6.22], [5.36, 6.47, 0.12], [5.28, 3.1, 10.32], [6.16, 8.15, 7.73], [8.27, 9.22, 10.28], [8.2, 5.89, 9.1], [0.07, 10.47, 8.31], [4.87, 9.99, 0.2], [7.12, 8.0, 2.55], [4.59, 5.18, 3.21], [0.28, 5.34, 3.94], [2.86, 0.89, 9.28], [10.36, 2.71, 9.68], [5.83, 0.3, 8.24], [10.0, 6.67, 1.46], [10.56, 4.59, 6.83], [6.33, 10.06, 4.97], [2.12, 7.1, 1.05], [0.2, 6.81, 9.45], [7.44, 4.11, 1.54], [10.15, 2.75, 1.98], [3.65, 8.8, 3.35], [2.92, 8.54, 8.71], [2.52, 3.26, 4.88], [7.93, 0.4, 2.26], [8.14, 2.27, 7.36], [5.0, 3.25, 7.02], [2.94, 6.46, 5.99], [7.08, 2.51, 4.55]], "N": [[2.23, 10.39, 7.72], [6.48, 0.8, 3.64], [4.05, 1.48, 7.58], [0.33, 7.78, 0.41]], "O": [[9.47, 5.02, 5.2], [8.22, 2.48, 2.77], [5.63, 8.5, 3.81], [4.23, 4.79, 0.47], [10.42, 10.17, 6.49], [0.74, 3.28, 3.24], [6.85, 3.7, 6.3], [8.92, 2.86, 0.27], [8.87, 2.24, 5.5], [4.28, 10.48, 4.45], [6.0, 2.7, 1.21], [3.83, 6.85, 2.38], [7.27, 8.59, 6.07], [3.17, 2.77, 10.2], [8.0, 9.7, 3.41], [0.89, 1.16, 9.4], [4.96, 0.9, 10.14], [0.54, 2.63, 0.49], [3.56, 7.47, 10.46], [0.85, 6.0, 5.83], [1.1, 5.6, 1.99], [3.22, 4.28, 6.63], [7.28, 9.87, 8.62], [3.52, 3.37, 2.83], [4.04, 10.52, 1.9], [6.6, 7.29, 9.65], [6.8, 0.92, 6.43], [4.9, 5.9, 5.03], [9.83, 10.32, 10.12], [9.1, 7.75, 9.31], [2.07, 8.79, 2.18], [0.81, 8.68, 8.93], [2.05, 6.67, 8.04], [2.77, 8.17, 5.02], [7.16, 6.34, 7.4], [10.01, 0.71, 2.38], [9.61, 1.35, 8.31], [4.85, 9.43, 9.1], [7.04, 10.51, 0.66], [10.6, 7.12, 3.4], [4.69, 2.65, 5.04], [4.27, 7.5, 7.38], [0.62, 3.91, 8.6], [4.86, 4.37, 8.71], [2.84, 10.16, 10.42], [6.33, 5.97, 1.87], [6.85, 4.78, 10.54], [9.71, 5.61, 10.55], [8.94, 3.92, 8.27], [8.52, 8.02, 1.07], [10.01, 6.23, 7.81], [1.64, 5.59, 10.5], [9.41, 4.72, 2.24], [5.64, 8.32, 1.0], [2.55, 5.24, 4.23], [2.36, 1.21, 4.77], [0.78, 3.23, 5.84], [5.14, 9.97, 6.72], [6.5, 4.21, 3.55], [6.48, 2.29, 8.64], [8.04, 6.89, 3.77]], "Sr": [[9.74, 7.99, 5.61], [10.82, 1.01, 4.91], [0.68, 10.25, 0.86]], "Y": [[7.18, 5.75, 5.31], [2.69, 4.69, 8.87], [2.19, 3.88, 1.1], [4.41, 1.33, 3.09]]}}, "density": {"method": "The volume that VASP's r²SCAN+rVV10 gave after the learned potential's quench.", "known_error": "It was 4% from the measured density (root mean square) in 45 oxide glasses and dense films.", "g_per_cm3": 8.66}, "thermal_conductivity": {"method": "Calculated by the harmonic theory of Allen and Feldman, in r²SCAN+rVV10 without spin, by our plane-wave PAW DFT code. That relaxed the cell's atoms again at its volume, to 0.003 eV/Å, and found its force constants by perturbation theory, at 500 eV and Γ. They were interpolated to 4×4×4 wavevectors, with the long-ranged forces of the Born charges. A mode's diffusivity sums its couplings to the others by the heat flux, and we gave that sum's delta function a Gaussian's standard deviation of 1.1 meV, which is four spacings of the lower half of the modes. The modes have Bose–Einstein statistics, and the structure is frozen at every temperature. Anharmonicity, the long free paths of sound waves, any electrons' heat and a film's interfaces are left out.", "known_error": "It usually reads low, and it failed its check on films. For about 55 bulk oxide glasses at room temperature, it gave a median 0.8 of the measured value, and 0.65 to 1.1 for eight in ten. About a quarter of those were measured as diffusivities, which we multiplied by our own heat capacities. For 19 oxide and nitride films the median was 0.8 too, but that range was 0.5 to 1.6, and it predicted the changes between one laboratory's films no better than assuming none. In–Zn and In–Ga–Zn oxides read 0.45 to 0.75, and no oxide of Hf or Zr could be checked. Other temperatures are nearly unchecked, and the cold values can be much lower still, as Si₃N₄'s was at 100 K.", "at_300_k_w_per_m_k": 0.805, "along_x_y_and_z_at_300_k_w_per_m_k": [0.803, 0.745, 0.868], "by_temperature_w_per_m_k": {"100 K": 0.415, "150 K": 0.56, "200 K": 0.67, "250 K": 0.749, "300 K": 0.805, "400 K": 0.876, "500 K": 0.914, "600 K": 0.938}}, "dielectric_response": {"method": "Perturbation theory in r²SCAN+rVV10 by our DFT code, on a shifted 2×2×2 mesh, with the ions' part from the harmonic modes at Γ. One soft mode can dominate that part in a cell.", "known_error": "These weren't themselves checked against measurements. In 356 oxide cells both constants were a median 2% above those of a method in VASP, whose static constant erred by about 25% against measured oxides. That one was 1.6 to 1.8 times too high for five of nine films with much La or Zr, and only 0.4 to 0.6 of the four highest measured constants, those of Nb₂O₅, SrTa₂O₆, LaLuO₃ and a bismuth borate.", "electronic_dielectric_constant": 4.35, "static_dielectric_constant": 20.1, "mean_born_charges_e": {"Hf": 4.77, "N": -2.9, "O": -2.47, "Sr": 2.66, "Y": 3.96}}, "run_times": ["r²SCAN+rVV10 relaxation, perturbation theory with a field and Allen–Feldman sums in our DFT code (101 atoms): 1,019 s on 16 vCPUs (AMD EPYC)."]}